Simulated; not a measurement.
{"formula": "Co2PaUO8", "space_group": "I-4m2", "property": "magnetic ordering temperature, exchange couplings and magnons", "method": {"name": "r²SCAN+U (U = 2.3 eV on Co and 1 eV on uranium) fit to collinear orders' energies, with a classical Monte Carlo", "program": "The DFT code and UppASD 6.0.2", "known_error": "On oxides and fluorides with a U it was mostly too low, and came within a quarter of the measured ordering temperature for 7 of 9 in our first test but only 1 of 11 in a second, where it gave 0.1 to 2 times the measured one, and it was far too high for a ferromagnetic iodide."}, "notes": ["These values belong to the calculated collinear order, which may well not be the real one, and another order would have others.", "The couplings are from the energies of collinear orders, with the relaxed crystal held. 15 runs were made, in cells of up to 24 atoms. The k-meshes have 32 to 64 points.", "The model leaves out anisotropy, which can hold a collinear order against a small gain.", "The Curie–Weiss temperature is much rougher than an ordering temperature, and can have the wrong sign where couplings compete.", "A coupling's neighbours are the number of such pairs that an atom of its first site has, on average.", "With a U the couplings and magnons may still be too strong. Classical spins order too low, which can hide that in the temperature.", "An element's sites are numbered as they come in the structure.", "The values leave out spin–orbit coupling.", "The remaining notes are on the crystal's structure and ground state.", "Few compounds of Pa have been made, so a missing competing phase is likelier than usual.", "In our tests on oxides, the gap in r²SCAN with a U missed measured ones by 0.5 eV on average, and was about as often too wide as too narrow.", "r²SCAN+U can choose the wrong magnetic order, or give one to a crystal that really has none."], "caution": "Some of these results are doubtful; see the notes after them.", "values": {"curie_temperature_K": null, "mean_field_temperature_K": null, "curie_weiss_temperature_K": -28, "model_keeps_the_order": false, "magnon_bandwidth_meV": null, "mean_spins_with_what_they_induce_μB": {"Co1": 3.0, "Co2": 4.0}, "chief_couplings": [{"pair": "Co1–Co2", "distance_Å": 3.8, "neighbours": 4, "spins": "opposed", "J_meV": -0.03}, {"pair": "Co1–Co2", "distance_Å": 6.15, "neighbours": 4, "spins": "opposed", "J_meV": -1.55}, {"pair": "Co1–Co1", "distance_Å": 5.9, "neighbours": 8, "spins": "parallel", "J_meV": 0.28}, {"pair": "Co1–Co1", "distance_Å": 6.79, "neighbours": 4, "spins": "parallel", "J_meV": 1.12}, {"pair": "Co1–Co1", "distance_Å": 6.83, "neighbours": 2, "spins": "parallel", "J_meV": -0.02}, {"pair": "Co2–Co2", "distance_Å": 5.9, "neighbours": 8, "spins": "parallel", "J_meV": 0.1}, {"pair": "Co2–Co2", "distance_Å": 6.79, "neighbours": 4, "spins": "parallel", "J_meV": -0.54}, {"pair": "Co2–Co2", "distance_Å": 6.83, "neighbours": 2, "spins": "parallel", "J_meV": -2.15}]}, "structure": {"cell": {"a": 6.794, "c": 6.834}, "sites": [["Co", "2a", 0, 0, 0], ["Co", "2c", 0, 0.5, 0.25], ["Pa", "2b", 0, 0, 0.5], ["U", "2d", 0, 0.5, 0.75], ["O", "8i", 0.2005, 0, 0.2021], ["O", "8i", 0.3121, 0, 0.5562]], "relaxed_in": "r²SCAN+U (U = 2.3 eV on Co and 1 eV on uranium)", "starting_structure": "a calculated one from the Alexandria database"}, "ground_state": {"method": "r²SCAN+U", "program": "dft", "energy_above_hull_meV_per_atom": 101, "magnetic_order": "ferrimagnetic"}, "notes_on_the_results": {"notes": ["They are fitted to E = −Σ J e·e over pairs of unit vectors, so a positive J favours parallel spins. There are 8 couplings, out to 6.8 Å, which take in those of longer bonds. The fit misses the energies by 0.00 meV per spin, where those energies span 6.3 meV per spin.", "All of one atom's couplings add up to: Co1 +13.0, Co2 +0.72 meV. In such a sum each counts as positive where it favours this order. In the model, parallel spins lie 6.3 meV per spin above this order, with the structure held.", "Cooled in UppASD, the model ends in a spiral or canted state, 0.68 meV per spin below this order. That gain is 16.5% of the cooled state's energy. In that state the Co1–Co2 pairs at 6.15 Å that are opposed in this order have a mean cosine of −0.52, and the Co2–Co2 pairs at 6.83 Å that are parallel in this order have a mean cosine of −0.45.", "In a classical Monte Carlo (UppASD) the cooled state orders at 26 K, against 36 K in mean field. Since that state isn't the collinear order that was calculated, neither of its temperatures is given as a value. In a ferrimagnet the Curie–Weiss temperature describes only the susceptibility far above the transition, and says little about the transition itself.", "With the same couplings, quantum spins that all had one S would have mean-field and Curie–Weiss temperatures (S + 1)/S times as large as these classical ones. But the model's moments differ in size, and if the real spins do too, no such factor holds."]}, "run_times": {"this_property": ["r²SCAN+U single point, 15 runs (spin-polarised): from 32 s (12 atoms, 4×4×4 k-mesh) to 2.9 min (24 atoms, 32 k-points) on 4 vCPUs (Intel Xeon), summing to 30 min.", "UppASD, classical Heisenberg Monte Carlo temperature scan with the model's ground state (2 spins and 22 couplings per cell, supercells of some thousands of spins): 30 s on 16 vCPUs (AMD EPYC).", "Together these used 2.2 vCPU-hours."]}}